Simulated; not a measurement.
{"material": "amorphous SiO₂/largely crystalline HfO₂ with an oxide layer of 75% Pb and 25% Sc", "family": "dipole layers between amorphous silica and largely crystalline hafnia", "design": {"dopant": "Sc", "codopant": "Pb", "share": 75}, "added_cations_1e14_per_cm2": {"Pb": 5.44, "Sc": 1.81}, "method": "Learned potentials made this structure. NEP89 quenched the two films, and PET-MAD relaxed them, and then, with every mass set to 25 u, melted the middle of the stack at 5000 K, held it at 3200 K for 4.5 ps, cooled it to 1400 K in 9 ps and then to 100 K, and relaxed it. r²SCAN at 500 eV (PAW, Γ point, dipole correction) then relaxed it for up to 12 steps, towards 0.12 eV/Å. Atoms tagged 0 stayed where the potentials put them, and those tagged 2 moved as one body. The undoped stacks' and crystalline oxides' values were calculated beforehand in the DFT code, with the same PAW files. A threshold shift is the vacuum step of a blank, which is the same stack with a layer of HfO₂, less this stack's.", "check_against_measurements": "This method missed its check: for six elements, differences between mean shifts were 0.32 V off, where 0.25 was allowed and predicting no change gives 0.44. That supports a large change's direction, and not its size. The other quantities are unchecked. No measured shift was compared for Pb. Measured with Sc alone, in other stacks: −0.05 V for a whole film of its oxide, with fixed charge taken out (Adachi et al., ECS Transactions 11(4), 157, 2007).", "limits": "There is no silicon channel, gate metal or fixed charge, and the layer was put at the interface by hand. The potentials have no explicit long-range electrostatics. PET-MAD's energies favour large dipoles more than r²SCAN's do, so it probably exaggerates differences between layers. The slab's free faces can set its gap. The melt's height is fixed by an assumed volume for each oxide, which the added thickness mostly repeats.", "note": "This is one small glass. Its step scatters from glass to glass by 0.6 to 1.2 V, depending on the layer, so only the mean of many is a prediction. A state's shares are as the DFT code divides it among the atoms, and another division would give other shares.", "zero_of_the_shifts": "The blank only adds HfO₂ to HfO₂, which should shift nothing, yet its vacuum step lies 0.26 ± 0.05 V from that of the stack with no layer, for an unknown cause. So the zero of these shifts is unsure by about that much, and those from the blank were mostly more negative than the measured ones.", "threshold_shift_of_all_cells_V": {"mean": -0.781, "standard_error": 0.069, "cells": 127, "mean_from_the_stack_with_no_layer": -0.507}, "r2SCAN": {"vacuum_step_hafnia_less_silica_eV": -0.804, "slab_gap_eV": 3.169, "highest_filled_state_shares": {"O": 0.67, "Si": 0.02, "Hf": 0.01, "Pb": 0.3, "Sc": 0.0}, "lowest_empty_state_shares": {"O": 0.37, "Si": 0.01, "Hf": 0.04, "Pb": 0.58, "Sc": 0.01}, "threshold_shift_V": 0.257, "largest_force_left_eV_per_angstrom": 0.074, "dopants": {"Pb": {"effective_coordination_number": 2.86, "oxygen_bond_angstrom": 2.272, "share_of_its_oxygens_on_Si": 0.25, "share_of_its_oxygens_on_Hf": 0.58}, "Sc": {"effective_coordination_number": 5.18, "oxygen_bond_angstrom": 2.082, "share_of_its_oxygens_on_Si": 0.11, "share_of_its_oxygens_on_Hf": 0.78}}, "Si_O_Si_bridges": 46, "oxygens_on_one_Si": 4, "O_O_bonds": 0}, "structure_from_the_learned_potentials": {"cell_angstrom": [10.5, 10.5, 29.0], "elements": "O O Si Si O O O O O Si O O O Si Si Si O O Si O Si O O Si O Si O Si O O O O O O O Si Si O Si O Si Si Si O O O Si Si O Si O O O O Si O O Si O O O O O O Si O O O O O Si O Hf O O O O Hf Hf Hf O O O O O Hf O Hf O Hf O O O O Hf Hf O O Hf O O O Hf Hf Hf O O O O Hf O O Hf O O Hf Hf O O O O O O O O Hf O Hf O O O O Hf O O O Hf Hf O Hf O O Hf O O Pb Pb O Sc O O Pb O O Pb Sc O Pb O O Pb", "tags": "01011100010100111110101100111011011000000010000101000001101110110101001122121222111121212111222212121112122211222112112212211112111212212221121211111111111111111", "positions_angstrom": [[4.548, 9.423, 6.053], [9.845, 3.488, 9.128], [1.286, 8.733, 8.662], [0.683, 2.619, 9.484], [3.764, 1.867, 13.078], [3.518, 1.03, 10.508], [8.358, 1.677, 8.223], [8.595, 7.397, 7.516], [8.01, 4.345, 7.328], [4.552, 6.486, 10.063], [7.079, 8.586, 5.563], [0.515, 1.572, 10.71], [4.397, 6.359, 8.44], [4.321, 5.8, 6.943], [5.606, 8.671, 12.0], [3.496, 0.599, 12.079], [9.301, 7.568, 12.122], [7.07, 3.206, 11.083], [9.519, 6.036, 11.505], [0.946, 1.65, 8.205], [9.356, 7.356, 8.946], [2.76, 8.645, 7.974], [5.895, 1.218, 9.432], [3.707, 3.515, 13.26], [8.089, 6.135, 5.337], [7.242, 4.876, 5.984], [7.166, 9.194, 11.697], [4.434, 1.927, 9.518], [4.645, 9.979, 12.346], [6.336, 0.711, 5.081], [4.936, 7.966, 10.658], [3.111, 5.986, 10.656], [6.229, 2.314, 7.12], [5.641, 7.74, 13.31], [2.461, 4.075, 12.379], [0.662, 1.818, 6.594], [0.393, 9.435, 5.987], [3.767, 2.085, 8.055], [6.037, 2.273, 5.523], [2.039, 2.406, 6.018], [8.977, 3.139, 7.792], [6.831, 1.205, 8.121], [0.761, 0.043, 11.204], [0.237, 0.528, 5.688], [6.647, 10.227, 7.5], [4.456, 2.57, 5.382], [3.451, 2.866, 6.638], [8.729, 8.899, 11.355], [1.895, 8.942, 5.545], [1.988, 4.888, 11.06], [9.952, 2.892, 6.509], [6.951, 3.549, 5.011], [3.434, 4.455, 6.92], [9.718, 8.455, 5.394], [8.378, 7.651, 5.929], [4.588, 3.376, 10.196], [1.76, 3.76, 9.887], [3.227, 8.516, 6.4], [9.8, 10.075, 11.797], [0.602, 5.639, 11.429], [1.955, 0.064, 12.327], [3.613, 6.975, 6.073], [5.126, 4.094, 12.674], [5.786, 5.575, 10.605], [6.135, 9.835, 6.003], [8.974, 6.136, 9.949], [0.512, 7.299, 8.838], [8.895, 8.709, 9.75], [0.296, 9.447, 7.6], [5.799, 5.492, 6.377], [5.744, 4.041, 11.141], [1.292, 9.541, 10.05], [1.493, 0.087, 22.459], [5.328, 8.841, 21.98], [7.886, 2.388, 14.397], [0.125, 0.091, 23.932], [8.658, 5.494, 18.461], [9.33, 1.837, 23.559], [1.493, 7.087, 22.458], [9.33, 8.835, 23.562], [3.98, 3.521, 20.006], [6.558, 1.866, 18.34], [3.918, 0.072, 20.207], [1.211, 7.129, 20.32], [5.373, 7.09, 23.938], [7.37, 7.05, 17.835], [8.185, 0.087, 23.988], [4.96, 5.332, 19.814], [2.605, 1.837, 22.175], [10.156, 5.58, 19.927], [3.638, 1.69, 18.263], [6.191, 8.907, 18.146], [0.126, 7.09, 23.932], [8.185, 3.588, 23.986], [4.078, 8.836, 23.563], [6.742, 7.087, 22.464], [1.349, 3.828, 16.901], [0.078, 5.343, 21.975], [2.431, 0.042, 18.828], [7.853, 1.837, 22.176], [1.081, 8.93, 18.339], [8.697, 6.656, 16.188], [7.591, 3.71, 18.618], [1.493, 3.587, 22.458], [5.059, 8.766, 19.861], [8.184, 7.086, 23.989], [5.374, 0.089, 23.937], [7.854, 5.338, 22.175], [2.749, 7.171, 16.408], [5.101, 1.796, 19.85], [7.856, 8.836, 22.176], [5.374, 3.589, 23.938], [4.077, 5.337, 23.564], [0.619, 6.024, 18.166], [1.235, 3.604, 20.216], [4.078, 1.836, 23.565], [7.583, 10.364, 18.424], [6.366, 7.082, 20.131], [0.079, 8.842, 21.976], [5.327, 5.342, 21.981], [3.851, 7.058, 19.94], [0.125, 3.588, 23.93], [2.933, 3.588, 23.986], [9.176, 7.172, 20.386], [0.623, 5.759, 15.236], [10.381, 1.865, 19.946], [6.459, 3.583, 20.352], [6.742, 0.086, 22.465], [6.461, 0.024, 20.25], [9.184, 0.268, 19.625], [6.189, 5.158, 18.218], [2.933, 0.087, 23.987], [2.362, 7.168, 18.5], [0.078, 1.842, 21.973], [2.606, 8.838, 22.172], [1.08, 1.62, 18.377], [9.329, 5.337, 23.56], [6.742, 3.588, 22.464], [5.327, 1.842, 21.98], [2.418, 3.349, 18.565], [1.159, 0.056, 20.404], [2.932, 7.087, 23.985], [10.185, 8.797, 19.833], [2.605, 5.338, 22.174], [8.714, 5.094, 12.502], [4.5, 8.554, 15.984], [9.602, 1.68, 15.688], [3.277, 5.218, 18.198], [2.443, 5.19, 15.936], [6.062, 7.062, 16.268], [8.787, 3.31, 16.968], [6.778, 6.062, 14.296], [9.188, 3.477, 19.867], [3.609, 8.936, 18.266], [10.467, 7.8, 15.444], [9.991, 5.006, 16.778], [8.712, 8.627, 18.295], [6.25, 1.674, 15.587], [7.903, 0.415, 16.51], [3.586, 4.031, 14.767], [8.78, 2.855, 12.32]]}, "structure_after_r2SCAN": {"cell_angstrom": [10.5, 10.5, 29.0], "elements": "O O Si Si O O O O O Si O O O Si Si Si O O Si O Si O O Si O Si O Si O O O O O O O Si Si O Si O Si Si Si O O O Si Si O Si O O O O Si O O Si O O O O O O Si O O O O O Si O Hf O O O O Hf Hf Hf O O O O O Hf O Hf O Hf O O O O Hf Hf O O Hf O O O Hf Hf Hf O O O O Hf O O Hf O O Hf Hf O O O O O O O O Hf O Hf O O O O Hf O O O Hf Hf O Hf O O Hf O O Pb Pb O Sc O O Pb O O Pb Sc O Pb O O Pb", "tags": "01011100010100111110101100111011011000000010000101000001101110110101001122121222111121212111222212121112122211222112112212211112111212212221121211111111111111111", "positions_angstrom": [[4.548, 9.423, 6.053], [9.851, 3.481, 9.123], [1.286, 8.733, 8.662], [0.697, 2.627, 9.476], [3.756, 1.833, 13.016], [3.508, 1.03, 10.472], [8.358, 1.677, 8.223], [8.595, 7.397, 7.516], [8.01, 4.345, 7.328], [4.545, 6.514, 10.05], [7.079, 8.586, 5.563], [0.562, 1.573, 10.703], [4.397, 6.359, 8.44], [4.321, 5.8, 6.943], [5.613, 8.67, 11.939], [3.501, 0.568, 12.029], [9.322, 7.558, 12.098], [7.107, 3.257, 10.859], [9.519, 6.021, 11.481], [0.946, 1.65, 8.205], [9.358, 7.357, 8.943], [2.76, 8.645, 7.974], [5.893, 1.205, 9.429], [3.738, 3.473, 13.162], [8.089, 6.135, 5.337], [7.242, 4.876, 5.984], [7.182, 9.185, 11.683], [4.439, 1.926, 9.502], [4.675, 9.987, 12.299], [6.336, 0.711, 5.081], [4.939, 8.009, 10.581], [3.102, 6.027, 10.642], [6.229, 2.314, 7.12], [5.595, 7.703, 13.211], [2.49, 4.074, 12.315], [0.662, 1.818, 6.594], [0.393, 9.435, 5.987], [3.767, 2.085, 8.055], [6.037, 2.273, 5.523], [2.039, 2.406, 6.018], [8.977, 3.139, 7.792], [6.831, 1.205, 8.121], [0.768, 0.039, 11.196], [0.237, 0.528, 5.688], [6.647, 10.227, 7.5], [4.456, 2.57, 5.382], [3.451, 2.866, 6.638], [8.744, 8.894, 11.345], [1.895, 8.942, 5.545], [1.993, 4.904, 11.015], [9.952, 2.892, 6.509], [6.951, 3.549, 5.011], [3.434, 4.455, 6.92], [9.718, 8.455, 5.394], [8.378, 7.651, 5.929], [4.585, 3.4, 10.118], [1.771, 3.778, 9.84], [3.227, 8.516, 6.4], [9.806, 10.08, 11.79], [0.602, 5.63, 11.391], [1.972, 0.023, 12.303], [3.613, 6.975, 6.073], [5.17, 4.001, 12.573], [5.775, 5.609, 10.599], [6.135, 9.835, 6.003], [8.965, 6.135, 9.929], [0.512, 7.299, 8.838], [8.907, 8.713, 9.74], [0.296, 9.447, 7.6], [5.799, 5.492, 6.377], [5.766, 4.047, 11.037], [1.292, 9.538, 10.043], [1.259, -0.141, 22.027], [5.094, 8.613, 21.548], [7.755, 2.093, 13.988], [-0.11, -0.138, 23.5], [8.442, 5.248, 18.048], [9.096, 1.608, 23.127], [1.258, 6.859, 22.026], [9.096, 8.607, 23.13], [3.74, 3.293, 19.571], [6.345, 1.633, 17.915], [3.684, -0.136, 19.795], [0.986, 6.905, 19.89], [5.139, 6.862, 23.506], [7.13, 6.831, 17.516], [7.951, -0.142, 23.556], [4.721, 5.093, 19.387], [2.371, 1.609, 21.744], [9.939, 5.357, 19.491], [3.429, 1.463, 17.826], [5.97, 8.72, 17.749], [-0.109, 6.861, 23.501], [7.95, 3.359, 23.554], [3.843, 8.607, 23.131], [6.507, 6.859, 22.032], [1.096, 3.619, 16.483], [-0.157, 5.114, 21.543], [2.217, -0.173, 18.404], [7.619, 1.609, 21.744], [0.856, 8.716, 17.91], [8.434, 6.461, 15.817], [7.375, 3.475, 18.205], [1.258, 3.359, 22.026], [4.832, 8.558, 19.446], [7.95, 6.858, 23.557], [5.139, -0.14, 23.505], [7.62, 5.11, 21.743], [2.505, 7.019, 16.014], [4.877, 1.576, 19.419], [7.621, 8.608, 21.744], [5.139, 3.36, 23.506], [3.843, 5.108, 23.132], [0.391, 5.842, 17.716], [1.012, 3.376, 19.775], [3.844, 1.607, 23.133], [7.367, 10.147, 18.014], [6.156, 6.861, 19.683], [-0.156, 8.613, 21.544], [5.093, 5.113, 21.549], [3.64, 6.834, 19.537], [-0.11, 3.36, 23.499], [2.698, 3.36, 23.554], [8.957, 6.942, 19.949], [0.398, 5.593, 14.856], [10.165, 1.641, 19.518], [6.224, 3.345, 19.926], [6.508, -0.142, 22.033], [6.233, -0.188, 19.836], [8.965, 0.053, 19.207], [5.966, 4.911, 17.82], [2.699, -0.142, 23.555], [2.152, 6.968, 18.101], [-0.157, 1.614, 21.542], [2.372, 8.609, 21.74], [0.861, 1.396, 17.941], [9.095, 5.108, 23.128], [6.507, 3.359, 22.032], [5.092, 1.614, 21.548], [2.193, 3.113, 18.123], [0.937, -0.164, 19.97], [2.698, 6.858, 23.554], [9.961, 8.581, 19.406], [2.371, 5.109, 21.742], [8.696, 5.064, 12.437], [4.309, 8.385, 15.586], [9.431, 1.397, 15.337], [3.028, 5.011, 17.784], [2.214, 5.046, 15.607], [5.778, 6.839, 16.002], [8.55, 3.07, 16.544], [6.681, 5.894, 14.126], [8.96, 3.232, 19.449], [3.392, 8.718, 17.878], [10.278, 7.643, 15.199], [9.768, 4.786, 16.344], [8.496, 8.41, 17.892], [6.082, 1.496, 15.208], [7.7, 0.162, 16.1], [3.617, 3.962, 14.667], [8.778, 2.834, 12.127]]}, "run_times": ["melt and quench of 2 cells with the learned potential PET-MAD, 64 runs (161 atoms): 2,574 to 8,389 s each on 4 vCPUs (AMD EPYC, Intel Xeon).", "r²SCAN relaxation, 128 runs (161 atoms): 114 to 1,259 s each on 16 vCPUs (AMD EPYC, Intel Xeon).", "HSE06 single point, 4 runs (161 atoms): 429 to 962 s each on 16 vCPUs (AMD EPYC, Intel Xeon)."]}